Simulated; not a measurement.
{"formula": "AgAu4Ga", "space_group": "Imma", "property": "electric field gradients and quadrupole couplings", "method": {"name": "r²SCAN", "program": "dft", "known_error": "These runs use's own PAW data, which differ from the ground state's."}, "notes": ["The gradients are for atoms at rest. Vzz is the tensor's principal value of largest size. A coupling is the size of eQVzz/h, for the isotope's tabulated quadrupole moment Q (Stone, IAEA, INDC(NDS)-0833, 2021). A site's number counts its element's sites in the structure's order.", "Spin–orbit coupling is left out, which can move the gradients at and beside Au. In our tests it moved some heavy elements' by next to nothing, and Bi's in Bi₂Se₃ by over half."], "caution": "Some of these results are doubtful; see the notes after them.", "structure": {"cell": {"a": 4.695, "b": 16.694, "c": 5.377}, "sites": [["Ag", "4e", 0, 0.25, 0.4076], ["Au", "8h", 0, 0.0808, 0.4212], ["Au", "8h", 0, 0.1639, 0.9059], ["Ga", "4a", 0, 0, 0]], "relaxed_in": "r²SCAN", "starting_structure": "a calculated one from the Alexandria database"}, "values": {"sites": {"Ag": {"Vzz_1e21_V_per_m2": -1.06, "asymmetry": 0.73}, "Au1": {"Vzz_1e21_V_per_m2": 4.73, "asymmetry": 0.63, "Vzz_axis": "at 45° to its shortest bond (to Ga)", "isotope": "197Au", "quadrupole_coupling_size_MHz": 62.5, "highest_NQR_line_MHz": 33.3}, "Au2": {"Vzz_1e21_V_per_m2": -6.11, "asymmetry": 0.59, "Vzz_axis": "along a", "isotope": "197Au", "quadrupole_coupling_size_MHz": 80.8, "highest_NQR_line_MHz": 42.7}, "Ga": {"Vzz_1e21_V_per_m2": 8.64, "asymmetry": 0.52, "isotope": "69Ga", "quadrupole_coupling_size_MHz": 35.7, "highest_NQR_line_MHz": 18.7}}}, "ground_state": {"method": "r²SCAN", "program": "dft", "energy_above_hull_meV_per_atom": 48, "magnetic_order": "none"}, "notes_on_the_results": {"notes": ["At Au1, a coarser mesh of k-points changes the gradient by 5%.", "By Löwdin's projections in the DFT code, Au1's d orbitals hold 9.69 electrons, and dxy + dx²−y² − (dxz + dyz)/2 − dz² is −0.02, with z along the axis of Vzz; Au2's d orbitals hold 9.76 electrons, and dxy + dx²−y² − (dxz + dyz)/2 − dz² is 0.00, with z along the axis of Vzz. These counts move charge from anions to cations, so they compare only between sites with like neighbours, and to about 0.03 electron. A positive imbalance makes Vzz more positive, but uneven p orbitals, which aren't counted, often outweigh it.", "The gradient at Au1 and Au2 is less sure than the known error says. Those of linear gold(I) were 11 to 38% too small, and those of square-planar gold(III) up to 1.9 mm/s off, most of all where the measured one is near zero.", "At Ag and Ga, a coarser mesh of k-points may change the gradient by up to a quarter, or by 0.04 × 10²¹ V/m² where it is small.", "The remaining notes are on the crystal's structure and ground state.", "The crystal's relaxation began in space group C2/c with 12 atoms in the primitive cell, and ended within 0.03 Å of the higher symmetry of space group Imma."]}, "run_times": {"this_property": ["r²SCAN single point with electric field gradients (12 atoms, 960 k-points): 19 s on 16 vCPUs (Intel Xeon).", "r²SCAN single point with electric field gradients on a coarser k-mesh as a check (12 atoms, 405 k-points): 46 s on 4 vCPUs (Intel Xeon).", "r²SCAN single point (12 atoms, 405 k-points): 18 s on 16 vCPUs (AMD EPYC).", "Together these used 13 vCPU-minutes."]}}